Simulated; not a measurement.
{"formula": "AuGaTe3", "space_group": "P-1", "property": "Mössbauer parameters", "of": {"nucleus": "197Au"}, "method": {"name": "r²SCAN+rVV10", "program": "dft", "known_error": "Those of linear gold(I) were 11 to 38% too small, and those of square-planar gold(III) up to 1.9 mm/s off, most of all where the measured one is near zero."}, "notes": ["Spin–orbit coupling is left out, which can move the gradients at and beside Au and Te. In our tests it moved some heavy elements' by next to nothing, and Bi's in Bi₂Se₃ by over half."], "caution": "The crystal's structure or ground state is in some doubt; see the notes after the results.", "structure": {"cell": {"a": 6.793, "b": 7.079, "c": 7.012, "alpha": 67.33, "beta": 85.79, "gamma": 74.77}, "sites": [["Au", "2i", 0.0202, 0.1955, 0.1492], ["Ga", "2i", 0.1764, 0.2917, 0.5802], ["Te", "2i", 0.1971, 0.6692, 0.5599], ["Te", "2i", 0.2578, 0.9694, 0.9386], ["Te", "2i", 0.3368, 0.3168, 0.2265]], "relaxed_in": "r²SCAN+rVV10", "starting_structure": "a calculated one from the Alexandria database"}, "values": {"sites": {"Au": {"isomer_shift_mm_per_s": null, "quadrupole_splitting_mm_per_s": 2.54, "Vzz_1e21_V_per_m2": 23.4, "asymmetry": 0.35, "Vzz_axis": "at 88° to its shortest bond (to Te)"}}}, "ground_state": {"method": "r²SCAN+rVV10", "program": "dft", "energy_above_hull_meV_per_atom": 81, "magnetic_order": "none"}, "notes_on_the_results": {"notes": ["The parameters are for atoms at rest. Velocities are for the γ ray of 77.3 keV. The splitting has the sign of eQVzz, for the ground level's tabulated quadrupole moment Q of +547 mb (Stone, IAEA, INDC(NDS)-0833, 2021).", "At Au the isomer shift comes out as +1.83 mm/s.", "By Löwdin's projections in the DFT code, Au's d orbitals hold 9.60 electrons, and dxy + dx²−y² − (dxz + dyz)/2 − dz² is −0.27, with z along the axis of Vzz. These counts move charge from anions to cations, so they compare only between sites with like neighbours, and to about 0.03 electron. A positive imbalance makes Vzz more positive, but uneven p orbitals, which aren't counted, often outweigh it.", "The isomer shift is against a source in Pt, from the density at the nucleus by a straight line that is fitted to the measured shifts of 12 sites. It misses those by nearly a fifth of their range, so the shift isn't given as a value.", "The remaining notes are on the crystal's structure and ground state.", "The ground state's bands, in r²SCAN+rVV10, touch or overlap only slightly, and that functional can close a real gap."]}, "run_times": {"this_property": ["r²SCAN+rVV10 single point with electric field gradients (10 atoms, 1,440 k-points): 3.2 min on 16 vCPUs (Intel Xeon).", "r²SCAN+rVV10 single point with electric field gradients on a coarser k-mesh as a check (10 atoms, 640 k-points): 66 s on 16 vCPUs (Intel Xeon).", "r²SCAN+rVV10 single point (10 atoms, 144 k-points): 19 s on 16 vCPUs (AMD EPYC).", "Together these used 73 vCPU-minutes."]}}